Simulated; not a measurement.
{"material": "amorphous SiO₂/largely crystalline HfO₂ with an oxide layer of 75% Ca and 25% Sr", "family": "dipole layers between amorphous silica and largely crystalline hafnia", "design": {"dopant": "Sr", "codopant": "Ca", "share": 75}, "added_cations_1e14_per_cm2": {"Ca": 5.44, "Sr": 1.81}, "method": "Learned potentials made this structure. NEP89 quenched the two films, and PET-MAD relaxed them, and then, with every mass set to 25 u, melted the middle of the stack at 5000 K, held it at 3200 K for 4.5 ps, cooled it to 1400 K in 9 ps and then to 100 K, and relaxed it. r²SCAN at 500 eV (PAW, Γ point, dipole correction) then relaxed it for up to 12 steps, towards 0.12 eV/Å. Atoms tagged 0 stayed where the potentials put them, and those tagged 2 moved as one body. The undoped stacks' and crystalline oxides' values were calculated beforehand in the DFT code, with the same PAW files. A threshold shift is the vacuum step of a blank, which is the same stack with a layer of HfO₂, less this stack's.", "check_against_measurements": "This method missed its check: for six elements, differences between mean shifts were 0.32 V off, where 0.25 was allowed and predicting no change gives 0.44. That supports a large change's direction, and not its size. The other quantities are unchecked. No measured shift was compared for Ca. Measured with Sr alone, in other stacks: the most negative of five caps of unknown dose (Kirsch et al., Applied Physics Letters, 2008), whose shifts were 0.25 to 0.6 V in size (Sivasubramani et al., VLSI Symposium 2007).", "limits": "There is no silicon channel, gate metal or fixed charge, and the layer was put at the interface by hand. The potentials have no explicit long-range electrostatics. PET-MAD's energies favour large dipoles more than r²SCAN's do, so it probably exaggerates differences between layers. The slab's free faces can set its gap. The melt's height is fixed by an assumed volume for each oxide, which the added thickness mostly repeats.", "note": "This is one small glass. Its step scatters from glass to glass by 0.6 to 1.2 V, depending on the layer, so only the mean of many is a prediction. A state's shares are as the DFT code divides it among the atoms, and another division would give other shares.", "zero_of_the_shifts": "The blank only adds HfO₂ to HfO₂, which should shift nothing, yet its vacuum step lies 0.26 ± 0.05 V from that of the stack with no layer, for an unknown cause. So the zero of these shifts is unsure by about that much, and those from the blank were mostly more negative than the measured ones.", "threshold_shift_of_all_cells_V": {"mean": -0.994, "standard_error": 0.088, "cells": 128, "mean_from_the_stack_with_no_layer": -0.729}, "r2SCAN": {"vacuum_step_hafnia_less_silica_eV": 0.724, "slab_gap_eV": 3.334, "highest_filled_state_shares": {"O": 0.95, "Si": 0.0, "Hf": 0.05, "Sr": 0.0, "Ca": 0.0}, "lowest_empty_state_shares": {"O": 0.69, "Si": 0.25, "Hf": 0.0, "Sr": 0.01, "Ca": 0.05}, "threshold_shift_V": -2.019, "largest_force_left_eV_per_angstrom": 0.309, "dopants": {"Ca": {"effective_coordination_number": 4.97, "oxygen_bond_angstrom": 2.362, "share_of_its_oxygens_on_Si": 0.56, "share_of_its_oxygens_on_Hf": 0.59}, "Sr": {"effective_coordination_number": 4.9, "oxygen_bond_angstrom": 2.504, "share_of_its_oxygens_on_Si": 0.36, "share_of_its_oxygens_on_Hf": 0.64}}, "Si_O_Si_bridges": 42, "oxygens_on_one_Si": 12, "O_O_bonds": 0}, "structure_from_the_learned_potentials": {"cell_angstrom": [10.5, 10.5, 29.0], "elements": "O O Si O O O O Si O O O Si O O O Si O Si Si O O O O O O O Si O Si Si O O O Si O O Si O Si O Si O O O O Si O O Si O Si O O O O Si O O Si O O Si Si O O Si Si O Si Si O O O O Hf O O O O O O O O O Hf Hf O Hf Hf O O Hf O Hf O O O Hf O Hf Hf O O O O O O Hf Hf O O O Hf Hf O O Hf O Hf O O Hf O O O Hf O O O O Hf Hf O Hf O O O Hf O O O O Hf Hf O Sr O O Sr Ca O Ca O Ca O Ca O Ca Ca O", "tags": "1000100110000110010010110010011010101111100110011111001110000100111100112212111222122212111221121121212122212211121212112222122111122211211121211111111111111111", "positions_angstrom": [[6.283, 8.692, 10.006], [10.329, 9.98, 5.603], [3.38, 1.358, 6.306], [6.757, 5.049, 8.5], [0.809, 9.604, 10.096], [6.169, 8.656, 5.803], [4.841, 9.188, 7.985], [5.059, 9.365, 14.31], [3.329, 4.964, 14.381], [3.032, 5.545, 5.378], [8.821, 7.913, 5.679], [7.364, 7.682, 6.346], [7.902, 3.769, 6.531], [6.115, 5.138, 10.919], [2.364, 2.606, 9.928], [0.332, 0.782, 6.421], [10.494, 8.426, 7.711], [3.82, 2.228, 9.35], [10.331, 9.633, 8.8], [9.469, 2.91, 8.527], [8.679, 4.547, 10.428], [4.723, 3.605, 9.127], [4.775, 6.527, 9.048], [4.611, 1.442, 10.492], [10.488, 4.592, 6.823], [1.016, 7.548, 5.412], [9.956, 3.805, 9.817], [3.54, 8.05, 6.04], [9.413, 3.357, 6.966], [3.429, 8.101, 11.967], [5.586, 3.07, 14.19], [0.295, 0.471, 8.025], [0.078, 2.969, 11.055], [10.304, 8.426, 6.081], [4.73, 8.773, 12.757], [1.853, 0.997, 5.986], [0.948, 9.979, 11.682], [3.134, 6.507, 12.228], [2.385, 5.245, 13.092], [5.736, 0.4, 14.103], [1.61, 2.568, 11.356], [9.912, 2.078, 6.099], [6.963, 6.157, 6.042], [6.809, 1.86, 12.291], [0.674, 4.782, 9.277], [3.625, 4.202, 6.144], [1.872, 6.428, 7.543], [2.175, 9.041, 12.332], [7.777, 8.214, 9.468], [3.763, 8.442, 10.4], [5.458, 5.059, 9.403], [1.575, 1.026, 11.906], [3.558, 1.579, 7.913], [3.666, 2.724, 5.454], [0.918, 5.572, 13.58], [4.877, 8.159, 9.273], [3.665, 9.613, 15.07], [4.324, 0.111, 5.839], [2.386, 6.914, 6.06], [5.187, 4.408, 6.511], [7.48, 7.823, 7.946], [7.763, 5.59, 11.257], [4.714, 9.126, 6.384], [2.556, 3.998, 7.367], [8.14, 7.027, 10.486], [9.434, 1.824, 15.56], [6.613, 1.83, 13.885], [2.461, 3.743, 12.225], [6.7, 4.818, 6.888], [1.29, 4.928, 7.779], [7.966, 5.672, 12.804], [8.809, 9.468, 9.439], [6.322, 5.591, 23.558], [1.072, 8.345, 21.797], [4.663, 4.343, 15.867], [1.064, 5.617, 21.606], [9.671, 6.828, 19.113], [4.56, 3.158, 18.969], [9.831, 4.328, 19.924], [4.576, 8.347, 21.786], [4.574, 0.372, 21.601], [6.322, 0.341, 23.553], [6.231, 8.49, 14.923], [2.82, 5.592, 23.552], [9.825, 9.465, 22.095], [8.07, 1.628, 23.19], [3.288, 0.723, 18.315], [8.071, 6.876, 23.188], [1.167, 10.376, 19.342], [2.775, 9.465, 20.05], [2.713, 4.664, 19.871], [4.572, 1.629, 23.184], [4.571, 3.095, 21.795], [4.629, 9.624, 19.176], [6.389, 4.451, 19.989], [9.822, 8.029, 23.622], [0.401, 8.153, 15.416], [7.959, 10.386, 19.126], [6.32, 8.032, 23.609], [4.576, 5.636, 19.302], [4.572, 6.882, 23.179], [1.012, 4.002, 17.984], [6.32, 2.782, 23.619], [8.274, 1.92, 19.312], [1.068, 3.092, 21.794], [9.819, 5.588, 23.558], [8.078, 8.342, 21.797], [10.064, 7.908, 17.203], [9.817, 4.211, 22.088], [9.818, 2.78, 23.615], [0.114, 1.234, 14.729], [4.03, 7.485, 19.163], [8.067, 5.657, 19.449], [2.818, 4.213, 22.088], [9.79, 9.797, 19.896], [2.825, 8.031, 23.609], [2.74, 2.75, 18.362], [9.825, 0.339, 23.567], [9.739, 2.856, 18.212], [5.161, 8.998, 17.36], [2.819, 2.781, 23.615], [2.825, 9.464, 22.084], [8.077, 0.366, 21.61], [4.573, 5.616, 21.602], [1.068, 6.467, 17.497], [1.07, 1.628, 23.187], [2.826, 0.34, 23.551], [6.103, 0.802, 18.423], [8.565, 6.805, 16.14], [6.454, 9.344, 19.999], [6.49, 2.809, 18.605], [6.322, 4.213, 22.089], [8.068, 3.088, 21.795], [1.069, 6.878, 23.186], [3.161, 2.87, 16.421], [9.194, 1.208, 17.059], [8.069, 5.616, 21.606], [0.889, 5.542, 19.314], [6.057, 3.084, 16.687], [0.988, 9.297, 17.714], [1.067, 0.37, 21.606], [9.774, 3.396, 16.027], [6.328, 9.464, 22.084], [6.741, 7.641, 16.728], [10.245, 9.575, 12.61], [2.999, 7.769, 16.874], [0.893, 1.793, 18.954], [7.954, 1.915, 14.777], [9.605, 7.352, 13.622], [7.84, 4.641, 15.632], [8.116, 4.218, 17.994], [1.306, 9.984, 14.636], [3.836, 5.346, 17.412], [5.932, 0.024, 11.457], [5.962, 5.872, 15.843], [4.707, 0.912, 16.522], [6.53, 6.576, 18.532], [1.254, 4.641, 15.849], [5.058, 3.316, 12.022], [8.196, 8.971, 17.623]]}, "structure_after_r2SCAN": {"cell_angstrom": [10.5, 10.5, 29.0], "elements": "O O Si O O O O Si O O O Si O O O Si O Si Si O O O O O O O Si O Si Si O O O Si O O Si O Si O Si O O O O Si O O Si O Si O O O O Si O O Si O O Si Si O O Si Si O Si Si O O O O Hf O O O O O O O O O Hf Hf O Hf Hf O O Hf O Hf O O O Hf O Hf Hf O O O O O O Hf Hf O O O Hf Hf O O Hf O Hf O O Hf O O O Hf O O O O Hf Hf O Hf O O O Hf O O O O Hf Hf O Sr O O Sr Ca O Ca O Ca O Ca O Ca Ca O", "tags": "1000100110000110010010110010011010101111100110011111001110000100111100112212111222122212111221121121212122212211121212112222122111122211211121211111111111111111", "positions_angstrom": [[6.265, 8.67, 9.998], [10.329, 9.98, 5.603], [3.38, 1.358, 6.306], [6.757, 5.049, 8.5], [0.815, 9.559, 10.062], [6.169, 8.656, 5.803], [4.841, 9.188, 7.985], [4.996, 9.352, 14.244], [3.289, 4.917, 14.286], [3.032, 5.545, 5.378], [8.821, 7.913, 5.679], [7.364, 7.682, 6.346], [7.902, 3.769, 6.531], [6.115, 5.159, 10.903], [2.297, 2.639, 9.86], [0.332, 0.782, 6.421], [10.494, 8.426, 7.711], [3.764, 2.249, 9.344], [10.331, 9.633, 8.8], [9.469, 2.91, 8.527], [8.676, 4.566, 10.41], [4.723, 3.605, 9.127], [4.766, 6.525, 9.013], [4.517, 1.449, 10.486], [10.488, 4.592, 6.823], [1.016, 7.548, 5.412], [9.951, 3.806, 9.822], [3.54, 8.05, 6.04], [9.413, 3.357, 6.966], [3.346, 8.073, 11.914], [5.655, 3.093, 14.024], [0.295, 0.471, 8.025], [0.052, 2.947, 11.042], [10.304, 8.426, 6.081], [4.629, 8.766, 12.705], [1.853, 0.997, 5.986], [0.894, 9.957, 11.674], [3.158, 6.454, 12.112], [2.379, 5.217, 12.976], [5.737, 0.369, 13.99], [1.584, 2.519, 11.322], [9.912, 2.078, 6.099], [6.963, 6.157, 6.042], [6.742, 1.816, 12.128], [0.659, 4.795, 9.268], [3.625, 4.202, 6.144], [1.872, 6.428, 7.543], [2.036, 8.906, 12.281], [7.77, 8.222, 9.474], [3.725, 8.457, 10.356], [5.451, 5.066, 9.397], [1.62, 0.962, 11.765], [3.558, 1.579, 7.913], [3.666, 2.724, 5.454], [0.913, 5.602, 13.412], [4.858, 8.153, 9.27], [3.626, 9.634, 15.03], [4.324, 0.111, 5.839], [2.386, 6.914, 6.06], [5.187, 4.408, 6.511], [7.48, 7.823, 7.946], [7.754, 5.587, 11.257], [4.714, 9.126, 6.384], [2.556, 3.998, 7.367], [8.134, 7.038, 10.501], [9.616, 1.993, 15.042], [6.621, 1.797, 13.73], [2.453, 3.711, 12.144], [6.7, 4.818, 6.888], [1.29, 4.928, 7.779], [7.96, 5.633, 12.808], [8.794, 9.474, 9.4], [6.267, 5.284, 23.356], [1.016, 8.038, 21.595], [4.61, 4.145, 15.741], [1.008, 5.31, 21.404], [9.595, 6.615, 18.954], [4.541, 3.002, 18.695], [9.79, 4.094, 19.7], [4.52, 8.04, 21.583], [4.519, 0.065, 21.398], [6.267, 0.034, 23.351], [6.132, 8.421, 14.847], [2.764, 5.286, 23.349], [9.769, 9.158, 21.892], [8.015, 1.321, 22.988], [3.168, 0.593, 18.241], [8.015, 6.57, 22.985], [1.146, 10.292, 19.191], [2.679, 9.199, 19.834], [2.634, 4.372, 19.676], [4.516, 1.323, 22.982], [4.515, 2.789, 21.593], [4.56, 9.475, 19.083], [6.377, 4.169, 19.793], [9.766, 7.723, 23.42], [0.32, 8.161, 15.319], [7.906, 10.122, 19.129], [6.264, 7.725, 23.407], [4.534, 5.39, 19.141], [4.516, 6.575, 22.977], [0.961, 3.903, 17.704], [6.264, 2.475, 23.416], [8.336, 1.59, 18.823], [1.012, 2.786, 21.592], [9.764, 5.281, 23.356], [8.022, 8.035, 21.595], [9.997, 7.814, 17.1], [9.762, 3.905, 21.885], [9.763, 2.473, 23.413], [0.282, 1.555, 14.082], [3.961, 7.208, 18.99], [8.026, 5.392, 19.254], [2.763, 3.906, 21.885], [9.786, 9.538, 19.712], [2.77, 7.725, 23.406], [2.679, 2.658, 18.168], [9.77, 0.033, 23.364], [9.75, 2.699, 17.85], [5.089, 8.848, 17.27], [2.764, 2.474, 23.412], [2.769, 9.158, 21.881], [8.022, 0.059, 21.407], [4.518, 5.31, 21.4], [1.031, 6.419, 17.39], [1.015, 1.322, 22.984], [2.771, 0.034, 23.349], [6.001, 0.604, 18.455], [8.505, 6.746, 16.004], [6.368, 9.026, 19.839], [6.479, 2.592, 18.386], [6.266, 3.906, 21.887], [8.013, 2.782, 21.592], [1.013, 6.572, 22.984], [3.145, 2.636, 16.22], [9.752, 1.16, 16.458], [8.014, 5.309, 21.403], [0.824, 5.35, 19.151], [5.987, 2.799, 16.488], [0.888, 9.313, 17.496], [1.012, 0.063, 21.403], [9.724, 3.533, 15.638], [6.273, 9.158, 21.882], [6.673, 7.508, 16.639], [10.069, 9.616, 12.437], [3.016, 7.582, 16.721], [0.837, 1.71, 18.803], [8.027, 1.905, 14.499], [9.67, 7.435, 13.461], [7.789, 4.68, 15.21], [8.078, 3.996, 17.754], [1.1, 10.262, 15.256], [3.696, 5.106, 17.251], [5.803, -0.012, 11.431], [5.873, 5.737, 15.764], [4.644, 0.768, 16.483], [6.477, 6.354, 18.384], [1.176, 4.728, 15.653], [5.014, 3.298, 11.93], [8.126, 8.855, 17.534]]}, "run_times": ["melt and quench of 2 cells with the learned potential PET-MAD, 64 runs (160 atoms): 1,913 to 5,039 s each on 4 vCPUs (AMD EPYC, Intel Xeon).", "r²SCAN relaxation, 128 runs (160 atoms): 140 to 830 s each on 16 vCPUs (AMD EPYC, Intel Xeon).", "HSE06 single point, 4 runs (160 atoms): 437 to 638 s each on 16 vCPUs (AMD EPYC)."]}